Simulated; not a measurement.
{"formula": "BaGaSn", "space_group": "P-6m2", "property": "Mössbauer parameters", "of": {"nucleus": "119Sn"}, "method": {"name": "r²SCAN", "program": "dft", "known_error": "In our tests its isomer shifts missed 27 measured ones by 0.12 mm/s on average, and its splittings were typically a quarter off, and too large for tin(II)."}, "notes": ["The parameters are for atoms at rest. Velocities are for the γ ray of 23.87 keV. The splitting has the sign of eQVzz, for the excited level's tabulated quadrupole moment Q of −132 mb (Stone, IAEA, INDC(NDS)-0833, 2021).", "The isomer shift is against CaSnO₃ or SnO₂, from the density at the nucleus by a straight line that is fitted to the measured shifts of 27 sites. How well it ranks similar crystals hasn't been tested.", "Spin–orbit coupling is left out, which can move the gradients at and beside Sn. In our tests it moved some heavy elements' by next to nothing, and Bi's in Bi₂Se₃ by over half."], "caution": "The crystal's structure or ground state is in some doubt; see the notes after the results.", "structure": {"cell": {"a": 4.616, "c": 5.173}, "sites": [["Ba", "1a", 0, 0, 0], ["Ga", "1d", "1/3", "2/3", 0.5], ["Sn", "1f", "2/3", "1/3", 0.5]], "relaxed_in": "r²SCAN", "starting_structure": "a guess, made by putting other elements into another crystal's structure, and relaxing or resizing it with learned potentials"}, "values": {"sites": {"Sn": {"isomer_shift_mm_per_s": 1.87, "quadrupole_splitting_mm_per_s": 0.95, "Vzz_1e21_V_per_m2": -11.4, "asymmetry": 0, "Vzz_axis": "along c"}}}, "ground_state": {"method": "r²SCAN", "program": "dft", "energy_above_hull_meV_per_atom": 28, "magnetic_order": "none"}, "notes_on_the_results": {"notes": ["By Löwdin's projections, Sn's valence shell holds 1.22 s and 2.80 p electrons, of which the p orbital along the axis of Vzz holds 1.08 electrons, and the two across it 0.86 each on average. These counts move charge from anions to cations, so they compare only between sites with like neighbours, and to about 0.03 electron. In our tests such counts followed large changes of a gradient, but not always those of about 10%. In a few test crystals an s electron was worth about +3.6 mm/s of shift, and a p electron −0.4.", "The remaining notes are on the crystal's structure and ground state.", "The crystal lies 28 meV per atom above another structure of this formula, one built by analogy with a form of BaGaGe, in space group P6_3/mmc."]}, "run_times": {"this_property": ["r²SCAN single point with electric field gradients (3 atoms, 12,672 k-points): 12 s on 16 vCPUs (AMD EPYC).", "r²SCAN single point with electric field gradients (3 atoms, 5,184 k-points): 43 s on 4 vCPUs (Intel Xeon).", "r²SCAN single point (3 atoms, 2,925 k-points): 28 s on 4 vCPUs (Intel Xeon).", "Together these used 7.9 vCPU-minutes."]}}